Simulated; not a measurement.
{"title": "Dissociative adsorption, on bare cubic TaN(100), distorted: MoO₂Cl₂ dissociates at its bond to Cl", "sort": "dissociative adsorption", "process": "Steps of this sort occur in chemical vapour and atomic layer deposition. These molecules and this surface are one of many combinations that were calculated for comparison, and need not be a working process.", "equation": "MoO₂Cl₂ → MoO₂Cl* + Cl*", "notation": "A star marks what is bound to the surface.", "surface": "bare cubic TaN(100), distorted", "molecules": ["MoO₂Cl₂, dichlorodioxomolybdenum"], "series": [{"series": "on several surfaces: MoO₂Cl₂ dissociates at its bond to Cl", "what_changes": "the surface", "here": "bare cubic TaN(100), distorted"}, {"series": "on bare cubic TaN(100), distorted: a precursor of Mo dissociates at its bond to Cl", "what_changes": "the rest of the precursor", "here": "MoO₂Cl₂"}, {"series": "on bare cubic TaN(100), distorted: MoO₂Cl₂ loses one Cl after another, the first as it arrives from the gas", "what_changes": "the number of ligands already lost", "here": 0}], "method": {"slab": "The slab was cut from the bulk crystal, with 3 atomic layers. The lowest is held at the bulk's places. The best arrangements from annealing with the learned potential PET-MAD-S were at most 0.01 eV lower in DFT. The cell has r²SCAN+rVV10's own lattice constants. Real cubic TaN has vacancies. This perfect, thin slab distorts, which lifts one top N in four and lowers the energy by about 0.17 eV for each top Ta. That pattern is this cell's, not a measured one, and an adsorbate can change it. For this record DFT relaxed all but the 32 held atoms of the slab's 96 (Ta₄₈N₄₈), in a periodic cell of 12.41 by 12.41 Å at 90° (1.54 nm²) that is 20 Å high.", "dft": "Plane-wave PAW DFT in our DFT code, with a cutoff of 540 eV (around which the plane waves fade out), a 3×3 mesh of k-points centred on Γ, Gaussian smearing of 0.2 eV and a dipole correction. Each gas is one molecule in a box, at the same cutoff. Structures were converged on r²SCAN+rVV10's own forces, to 0.03 eV/Å unless a doubt says otherwise, by our optimiser, in which a learned potential only chooses the next point. Each energy is then a single point with a search for lower electronic states, magnetic ones included. The values in rev-vdW-DF2 and RPBE are such single points on r²SCAN+rVV10's structures, and not those methods' own minima or saddles. RPBE has no dispersion term, so can put a state that dispersion binds, as it does a large adsorbed molecule, far too high.", "search": "Paths were searched with the potential PET-MAD (PET-MAD-S 1.6, learned from r²SCAN without spin), with D3(BJ) added. From 18 choices of reacting atoms it relaxed 223 poses with the bonds half made, tried to climb from 34 of them to saddles, and drove the bonds from 20 other starts, and found 20 paths, repeats included. The choices were of these sorts: with the molecule's Mo brought to an N atom bonded to five Ta, and its Cl to a Ta atom bonded to five N; over one Ta atom; with the molecule's Mo brought to a Ta atom bonded to five N, and its Cl to a Ta atom bonded to five N; with only the ligand brought to a Ta atom bonded to five N. A second learned potential made 187 further searches for saddles and relaxed 200 poses of the adsorbed gas. 6 of the lowest paths were then tried in DFT. Each saddle has a negative curvature in DFT, and was followed down on both sides. A lower path, or another reaction altogether, may exist. Any barrier between the gas and the path's start wasn't searched for in DFT.", "zero_point_terms": "They are harmonic, from the vibrations of 11 atoms at and around the reacting bonds, with all the others held. Each is for r²SCAN+rVV10's own states, and needn't suit a method whose value is between others.", "warnings": "The optimiser's points go through the program's interface for dynamics, which can warn of a trajectory's energy whenever the search jumps to an unrelated structure. A real change of electronic state at a given structure shows against its single point, and is then listed as a doubt."}, "known_errors": ["This sort of step missed our check against measurements. Against 10 barriers from the gas to the dissociation of H₂, CH₄ and NH₃ on elemental metals, derived from experiments, r²SCAN+rVV10 was off by 0.34 eV on average (55% of their mean size), and too low in 9. Of 24 differences over 0.3 eV between those cases, r²SCAN+rVV10 had the right sign in 24, and was off by 0.26 eV (35%) on average. Most of the references are for a rigid face, where ours relaxes. That of H₂ on Ru is on the way in from the gas, where ours is a later saddle. No precursor was checked.", "In 97 random steps of this kind, searched with one potential, a second search with twice the tries found a path more than 0.1 eV lower, or one with no barrier, in 16, where barriers averaged 0.9 eV. Three slower ones hadn't ended, and neither search can find a mechanism that wasn't among its routes.", "On our structures, mostly of non-metals, VASP's single points repeated 133 of r²SCAN+rVV10's barriers to 0.008 eV on average (1% of their mean size), and 159 reaction energies to 0.012 eV (1%). A finer k-mesh moved such values by under 0.01 eV on average (under 1%), and by 0.17 eV at most.", "This face's energies depend on the slab's thickness. Molecules and reactions weren't tested so. ", "Energies are electronic ones, extrapolated to no smearing, with no zero-point, thermal or entropy terms and no spin–orbit coupling. They hold for this slab and coverage, and the slab's size wasn't varied for this case."], "doubts": ["Some of these results are doubtful; see the notes after them."], "reacting_bonds": {"site_and_mechanism": "with only the ligand brought to a Ta atom bonded to five N", "bonds_to_break": ["Mo97–Cl101"], "pairs_that_the_search_drew_together": ["Cl101–Ta75"]}, "outcome": "One saddle was found on the path.", "values": [{"quantity": "barrier", "definition": "The energy of the saddle less that of the adsorbed complex. The path itself starts 0.07 eV above the latter, and no barrier between those two was calculated.", "eV": {"r²SCAN+rVV10": 1.03, "rev-vdW-DF2": 0.94, "RPBE": 1.0}, "agreement": "The slab's 2 methods with dispersion span 0.09 eV, or 9% of r²SCAN+rVV10's value.", "zero_point_term_to_add_eV": {"r²SCAN+rVV10": 0.01}}, {"quantity": "saddle's energy from the gas", "definition": "The energy of the saddle less that of the reactants apart. It's negative where the saddle lies below the gas's level.", "eV": {"r²SCAN+rVV10": -5.73, "rev-vdW-DF2": -4.88, "RPBE": -3.04}, "agreement": "The slab's 2 methods with dispersion agree on the sign, and span 0.85 eV, or 15% of r²SCAN+rVV10's value. RPBE, without dispersion, has the same sign as r²SCAN+rVV10.", "zero_point_term_to_add_eV": {"r²SCAN+rVV10": 0.06}}, {"quantity": "reverse barrier", "definition": "The energy of the saddle less that of the path's end.", "eV": {"r²SCAN+rVV10": 0.01, "rev-vdW-DF2": 0.02, "RPBE": 0.02}, "agreement": "The slab's 2 methods with dispersion span 0.01 eV.", "zero_point_term_to_add_eV": {"r²SCAN+rVV10": 0.0}}, {"quantity": "adsorption energy", "definition": "The energy of the adsorbed complex less that of the reactants apart. It's negative where the gas binds, before it reacts. Only places near the reacting sites were searched.", "eV": {"r²SCAN+rVV10": -6.76, "rev-vdW-DF2": -5.82, "RPBE": -4.03}, "agreement": "The slab's 2 methods with dispersion agree on the sign, and span 0.94 eV, or 14% of r²SCAN+rVV10's value. RPBE, without dispersion, has the same sign as r²SCAN+rVV10.", "zero_point_term_to_add_eV": {"r²SCAN+rVV10": 0.05}}, {"quantity": "reaction energy", "definition": "The energy of the path's end less that of the reactants apart. It's negative where the step releases energy. The product is the minimum in which this path ends, and may not be the lowest.", "eV": {"r²SCAN+rVV10": -5.74, "rev-vdW-DF2": -4.9, "RPBE": -3.06}, "agreement": "The slab's 2 methods with dispersion agree on the sign, and span 0.84 eV, or 15% of r²SCAN+rVV10's value. RPBE, without dispersion, has the same sign as r²SCAN+rVV10.", "zero_point_term_to_add_eV": {"r²SCAN+rVV10": 0.06}}, {"quantity": "reaction energy to the lowest product found", "definition": "The same equation's energy, to the lowest product of a separate search over sites and conformers, which a learned potential proposed and DFT relaxed. No path to that product was calculated. This case's series take this value. Its route or site, before it relaxed: with only the ligand brought to a Ta atom bonded to five N. In it Ta75 is bonded to N91, N90, N86, N59, N87 and Cl100; Mo97 is bonded to O99, O98, N95 and Cl101; Cl100 is bonded to Ta75.", "eV": {"r²SCAN+rVV10": -5.79, "rev-vdW-DF2": -5.03, "RPBE": -3.48}, "agreement": "The slab's 2 methods with dispersion agree on the sign, and span 0.76 eV, or 13% of r²SCAN+rVV10's value. RPBE, without dispersion, has the same sign as r²SCAN+rVV10."}], "rate_constants": {"about": "log₁₀ of rates in s⁻¹ over one saddle at one site, by harmonic transition-state theory. Each takes its method's energies, and r²SCAN+rVV10's quantum vibrations of the atoms that the zero-point terms cover, with those under 50 cm⁻¹ raised to that. The spread is that of the methods with dispersion. It isn't the whole error, since tunnelling, other paths, anharmonic motion and the other atoms' entropy are left out. None is given where a barrier is too low for the theory, or from a molecule that the method binds by under 3kT. They haven't been checked against measurements, and aren't rates of growth or etching.", "tables": [{"of": "From the adsorbed complex over the saddle. The molecule can desorb instead, so this doesn't rank gases by how readily they react.", "rates": [{"celsius": 100, "log10_per_second": {"r²SCAN+rVV10": -1.4, "rev-vdW-DF2": -0.2, "RPBE": -1.0}, "spread_in_decades": 1.2}, {"celsius": 200, "log10_per_second": {"r²SCAN+rVV10": 1.5, "rev-vdW-DF2": 2.5, "RPBE": 1.9}, "spread_in_decades": 1.0}, {"celsius": 300, "log10_per_second": {"r²SCAN+rVV10": 3.5, "rev-vdW-DF2": 4.3, "RPBE": 3.8}, "spread_in_decades": 0.8}, {"celsius": 400, "log10_per_second": {"r²SCAN+rVV10": 4.8, "rev-vdW-DF2": 5.5, "RPBE": 5.1}, "spread_in_decades": 0.7}]}]}, "notes": ["DFT's first path had no barrier, and ended on the surface, before anything left, at -5.58 eV from the reactants apart in r²SCAN+rVV10. It then tried the proposed paths whose products the potential put lower. This record gives the second path. The first's last energy is -5.58 eV.", "rev-vdW-DF2's values are less sure, since the program warned of the saddle and the path's end (density in vacuum).", "In rev-vdW-DF2 the atoms' moments differ much from r²SCAN+rVV10's in the surface before the step, the saddle, the path's end and the adsorbed complex.", "RPBE's values are less sure, since the program warned of the saddle, the path's end and the adsorbed complex (density in vacuum).", "In RPBE the atoms' moments differ much from r²SCAN+rVV10's in the surface before the step and the adsorbed complex."], "states": {"about": "All of these are r²SCAN+rVV10's, unless a key names another method. An atom's number is its place in the cell, and a bonded neighbour is any atom within about 1.3 times the sum of the covalent radii, which at a saddle can be a mere contact. Energies count from the surface before the step, with any arriving gas far away. An imaginary wavenumber is from DFT's curvature along a direction that the optimiser's model gave, so its size is a lower limit. Atoms' moments are Hirshfeld's. Where a molecule has no bound empty level, its LUMO is a state of its box. A d band's centre is taken from 10 eV below the Fermi level to 5 eV above. The dipole is the whole cell's, and is positive where its positive end is on top.", "in_order": [{"state": "the surface before the step", "is": "a minimum", "bonded_neighbours_Å": {"Ta75": "N59 2.12, N90 2.15, N91 2.19, N86 2.20, N87 2.38"}, "bader_charges_e": {"Ta75": 1.82}, "moments_muB": {"cell": 0.12, "Ta75": -0.02}, "work_function_eV": 3.34, "d_band_centres_from_the_fermi_level_eV": {"Ta75": -0.02}, "dipole_e_Å": 0.33}, {"state": "the arriving gas", "is": "a molecule of MoO₂Cl₂", "lengths_Å": {"Mo97–Cl101": 2.25}, "bonded_neighbours_Å": {"Mo97": "O98 1.68, O99 1.68, Cl101 2.25, Cl100 2.25", "Cl101": "Mo97 2.25"}, "bader_charges_e": {"Mo97": 2.46, "Cl101": -0.48}, "homo_lumo_gap_eV": {"r²SCAN+rVV10": 4.18}}, {"state": "the adsorbed complex", "is": "a minimum off the path, the lowest that was found with the gas whole, which may lie at another site", "energy_eV": -6.76, "lengths_Å": {"Mo97–Cl101": 2.58, "Mo97–Ta80": 2.54, "Mo97–Ta79": 2.54}, "bonded_neighbours_Å": {"Ta79": "O99 1.90, N91 2.22, N94 2.23, N95 2.26, N90 2.31, N63 2.41", "Ta80": "O98 1.90, N91 2.22, N96 2.23, N95 2.26, N92 2.30, N64 2.41", "Mo97": "O98 1.95, O99 1.95, N95 2.13, Cl101 2.58, Cl100 2.58", "Cl101": "Ta68 2.51, Mo97 2.58"}, "bader_charges_e": {"Ta79": 2.17, "Ta80": 2.17, "Mo97": 1.48, "Cl101": -0.66, "sum over the atoms from the gas": -1.94}, "moments_muB": {"cell": 0.11, "Ta79": 0.0, "Ta80": 0.0, "Mo97": 0.0, "Cl101": 0.0}, "work_function_eV": 4.07, "dipole_e_Å": -0.34, "other_bonds_since_the_reactants": "Ta67–Cl100, Ta68–Cl101, Ta79–O99, Ta80–O98 and N95–Mo97 formed, and Ta34–N93 parted"}, {"state": "the path's start", "is": "a minimum", "energy_eV": -6.69, "lengths_Å": {"Mo97–Cl101": 2.58, "Cl101–Ta75": 2.51}, "other_bonds_since_the_reactants": "Ta70–O99, Ta71–O98, Ta74–Cl100 and N86–Mo97 formed, and Mo97–O98 lengthened by over a fifth, and Ta35–N94 parted"}, {"state": "the saddle", "is": "a saddle", "energy_eV": -5.73, "lengths_Å": {"Mo97–Cl101": 3.82, "Cl101–Ta75": 2.58}, "imaginary_wavenumber_per_cm": 70, "bonded_neighbours_Å": {"Ta75": "N91 2.12, N90 2.15, N86 2.27, N59 2.28, N87 2.43, Cl101 2.58", "Mo97": "O99 1.93, O98 1.98, N86 2.07, Cl100 2.46", "Cl101": "Ta75 2.58, Ta79 2.81"}, "bader_charges_e": {"Ta75": 1.8, "Mo97": 1.36, "Cl101": -0.69, "sum over the atoms from the gas": -2.11}, "moments_muB": {"cell": -0.31, "Ta75": -0.01, "Mo97": -0.01, "Cl101": 0.0}, "work_function_eV": 3.98, "dipole_e_Å": -0.21, "other_bonds_since_the_reactants": "Ta70–O99, Ta71–O98, Ta74–Cl100, Ta79–Cl101 and N86–Mo97 formed, and Ta33–N96 parted"}, {"state": "the path's end", "is": "a minimum", "energy_eV": -5.74, "lengths_Å": {"Mo97–Cl101": 4.19, "Cl101–Ta75": 2.75}, "bonded_neighbours_Å": {"Ta75": "N91 2.11, N90 2.13, N86 2.28, N59 2.29, N87 2.48, Cl101 2.75", "Mo97": "O99 1.93, O98 1.97, N86 2.07, Cl100 2.46", "Cl101": "Ta79 2.57, Ta75 2.75"}, "bader_charges_e": {"Ta75": 1.75, "Mo97": 1.34, "Cl101": -0.68, "sum over the atoms from the gas": -2.12}, "moments_muB": {"cell": -0.24, "Ta75": -0.01, "Mo97": -0.01, "Cl101": 0.0}, "work_function_eV": 3.99, "dipole_e_Å": -0.21, "other_bonds_since_the_reactants": "Ta70–O99, Ta71–O98, Ta74–Cl100, Ta79–Cl101 and N86–Mo97 formed"}]}, "structures": {"about": "Positions in Å of the reacting groups and the atoms that hold them, with the vacuum along +z. The slab is periodic in its plane, so two bonded atoms may be printed a cell apart. The minima and saddles are r²SCAN+rVV10's.", "the path's start": "N59 10.66 10.81 8.06; Ta70 7.82 7.74 10.57; Ta71 7.73 10.91 10.57; Ta74 10.76 7.75 10.46; Ta75 11.05 10.90 10.25; Ta79 14.09 10.72 10.24; N86 9.35 9.44 10.27; N87 9.29 12.42 10.35; N90 12.45 9.23 10.52; N91 12.52 12.42 10.44; Mo97 9.17 8.99 12.30; O98 7.89 10.60 12.38; O99 7.77 7.63 12.47; Cl100 10.86 7.32 12.88; Cl101 10.93 10.82 12.75", "the saddle": "N59 10.70 10.85 8.07; Ta70 7.76 7.73 10.53; Ta71 7.79 11.03 10.50; Ta74 10.73 7.75 10.50; Ta75 11.18 10.83 10.30; Ta79 13.93 10.75 10.33; N86 9.37 9.46 10.28; N87 9.36 12.44 10.42; N90 12.43 9.08 10.47; N91 12.48 12.51 10.24; Mo97 9.07 8.94 12.26; O98 8.06 10.65 12.33; O99 7.71 7.59 12.45; Cl100 10.78 7.30 12.92; Cl101 12.32 10.93 12.62", "the path's end": "N59 10.70 10.86 8.09; Ta70 7.75 7.73 10.53; Ta71 7.79 11.03 10.49; Ta74 10.73 7.76 10.51; Ta75 11.21 10.81 10.32; Ta79 13.95 10.75 10.35; N86 9.38 9.46 10.27; N87 9.35 12.45 10.41; N90 12.44 9.07 10.47; N91 12.46 12.51 10.24; Mo97 9.06 8.96 12.24; O98 8.05 10.65 12.33; O99 7.71 7.59 12.45; Cl100 10.75 7.31 12.92; Cl101 12.74 10.92 12.60"}, "notes_on_the_results": {"doubts": ["The program warned of the electronic state or energy of the lowest product (changed order, density in vacuum, unconfirmed state).", "The program warned of the lowest product in rev-vdW-DF2 (density in vacuum).", "The program warned of the lowest product in RPBE (density in vacuum).", "By the adsorbed complex, Ta34–N93 parted too. The equation doesn't show that, and the energies include it.", "By the path's start, Ta71–O98 and N86–Mo97 formed, and Mo97–O98 lengthened by over a fifth, and Ta35–N94 parted too. The equation doesn't show that, and the energies include it.", "By the saddle, Ta33–N96 parted too. The equation doesn't show that, and the energies include it.", "At the saddle none of the step's own bonds is clearly forming or breaking: each is either well beyond a bond's length or little changed by the unstable mode, in which Cl101 moves most. So it's either a very loose saddle or that of another motion on the way, such as a group's turning. Values that rest on it are this path's, and a better path may lie lower.", "The program warned of the electronic state or energy of the path's start (changed order, unconfirmed state).", "The program warned of the electronic state or energy of the saddle (changed order, unconfirmed state).", "The program warned of the electronic state or energy of the path's end (changed order, unconfirmed state).", "The program warned of the electronic state or energy of the adsorbed complex (changed order, unconfirmed state)."]}, "run_times": ["search for the step's paths with the learned potential PET-MAD and D3(BJ) (101 atoms): 2,874 s on 16 vCPUs (AMD EPYC).", "first guesses at the step's saddles with the learned potential PET-MAD and D3(BJ) (101 atoms): 288 s on 16 vCPUs (AMD EPYC).", "searches for saddles and their ends with a learned potential, and not DFT, 3 runs (101 atoms): 42 to 177 s each on one shared H100.", "turning groups about their bonds, with no energies: 1 s on 4 vCPUs (AMD EPYC).", "relaxations with a learned potential, and not DFT, 2 runs (101 atoms): 57 to 66 s each on one shared H100.", "checks of the proposed structures with the learned potential PET-MAD and D3(BJ), 2 runs (101 atoms): 54 to 198 s each on 8 vCPUs (AMD EPYC).", "r²SCAN+rVV10 relaxation in our DFT code, with the learned potential PET-MAD choosing the steps, 2 runs (96 atoms): 504 to 1,694 s each on 16 vCPUs (AMD EPYC, Intel Xeon).", "a run of our DFT code that needed more memory (96 atoms): 13,408 s on 16 vCPUs (AMD EPYC).", "r²SCAN+rVV10 single point in our DFT code, with a search for lower electronic states, 22 runs (96 to 101 atoms): 2,200 to 10,697 s each on 32 vCPUs (AMD EPYC, AMD EPYC 9755, Intel Xeon).", "r²SCAN+rVV10 relaxation of a molecule in our DFT code, with the learned potential PET-MAD choosing the steps (5 atoms): 17 s on 8 vCPUs (AMD EPYC).", "r²SCAN+rVV10 single point of a molecule in our DFT code, with a search for lower electronic states (5 atoms): 25 s on 8 vCPUs (AMD EPYC).", "r²SCAN+rVV10 search for saddles and their ends in our DFT code, with the learned potential PET-MAD choosing the steps, 2 runs (101 atoms): 9,058 to 38,820 s each on 32 vCPUs (AMD EPYC).", "r²SCAN+rVV10 relaxation in our DFT code, with the learned potential PET-MAD choosing the steps, 16 runs (101 atoms): 4,312 to 10,308 s each on 32 vCPUs (AMD EPYC, AMD EPYC 9755, Intel Xeon).", "search for the lowest product with the learned potential PET-MAD and D3(BJ) (101 atoms): 512 s on 16 vCPUs (AMD EPYC).", "rev-vdW-DF2 single point in our DFT code, with a search for lower electronic states, 4 runs (96 to 101 atoms): 329 to 570 s each on 32 vCPUs (AMD EPYC, Intel Xeon).", "RPBE single point in our DFT code, with a search for lower electronic states, 4 runs (96 to 101 atoms): 471 to 1,401 s each on 32 vCPUs (AMD EPYC, Intel Xeon).", "rev-vdW-DF2 single point of a molecule in our DFT code, with a search for lower electronic states (5 atoms): 18 s on 8 vCPUs (AMD EPYC).", "RPBE single point of a molecule in our DFT code, with a search for lower electronic states (5 atoms): 9 s on 8 vCPUs (AMD EPYC).", "rev-vdW-DF2 single points on 2 structures in our DFT code, with a search for lower electronic states (101 atoms): 910 s on 32 vCPUs (AMD EPYC).", "RPBE single points on 2 structures in our DFT code, with a search for lower electronic states (101 atoms): 1,706 s on 32 vCPUs (AMD EPYC).", "r²SCAN+rVV10 force constants by finite differences in our DFT code, 5 runs (101 atoms): 7,013 to 17,752 s each on 32 vCPUs (AMD EPYC, Intel Xeon).", "r²SCAN+rVV10 force constants by finite differences in our DFT code (5 atoms): 70 s on 8 vCPUs (AMD EPYC).", "r²SCAN+rVV10 force constants by finite differences in our DFT code, 2 runs (96 atoms): 3,226 to 5,063 s each on 16 vCPUs (Intel Xeon, Intel Xeon 6975P-C).", "r²SCAN+rVV10 single point in our DFT code, with a search for lower electronic states (96 atoms): 7,808 s on 16 vCPUs (AMD EPYC).", "rev-vdW-DF2 single points on 3 structures in our DFT code, with a search for lower electronic states (101 atoms): 2,164 s on 32 vCPUs (Intel Xeon).", "RPBE single points on 3 structures in our DFT code, with a search for lower electronic states (101 atoms): 2,138 s on 32 vCPUs (AMD EPYC)."]}